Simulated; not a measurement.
{"formula": "AgZnInTe3", "space_group": "Cm", "property": "refractive index and optical absorption", "method": {"name": "r²SCAN+rVV10 by independent particles, moved to HSE06's gap, without excitons, local fields, phonons or spin–orbit coupling", "program": "dft", "known_error": "In our tests on 54 crystals with direct gaps over 1.2 eV, it missed the refractive index measured below the gap by 3% on average, while Abbe numbers were about a quarter too high, and absorption near the edge was often only half the measured."}, "notes": ["If p, d or f levels of Te form a band edge, spin–orbit coupling mixes them, which can shrink the spread between polarisations.", "The onsets share the error of HSE06's gap. In our tests on 80 compounds of Cu or Ag, HSE06 missed the measured gap by 0.35 eV on average, and was usually too narrow.", "The remaining notes are on the crystal's structure and ground state.", "r²SCAN+rVV10 puts Cu's and Ag's filled d levels too high, so such a compound's gap is typically 0.6 to 1.1 eV too narrow, and can close.", "With spin–orbit coupling a gap in r²SCAN+rVV10 is usually too narrow, so it needn't be nearer the real one than the gap without."], "caution": "Some of these results are doubtful; see the notes after them.", "values": {"refractive_index_at_long_wavelengths": 2.92, "electronic_permittivity": 8.54, "refractive_index_at_589_nm": 3.28, "refractive_index_at_589_nm_by_polarisation": {"along b": 2.94, "at 13° from a": 3.42, "at 39° from c": 3.45}, "birefringence_at_long_wavelengths": 0.069, "birefringence_at_589_nm": 0.503, "abbe_number": null, "onset_of_direct_absorption_at_1_per_μm_eV": 1.31, "onset_above_band_gap_eV": 0.29, "onset_of_direct_absorption_at_10_per_μm_eV": 2.32, "direct_absorption_at_589_nm_per_μm": 7.1, "efficiency_of_an_ideal_solar_cell_0.5_μm_thick_by_direct_absorption_percent": 26.5}, "structure": {"cell": {"a": 14.822, "b": 4.448, "c": 6.369, "beta": 115.51}, "sites": [["Ag", "2a", 0, 0, 0], ["Zn", "2a", 0.3391, 0, 0.3388], ["In", "2a", 0.6687, 0, 0.6555], ["Te", "2a", 0.1748, 0, 0.9368], ["Te", "2a", 0.4945, 0, 0.2492], ["Te", "2a", 0.8377, 0, 0.5659]], "relaxed_in": "r²SCAN+rVV10", "starting_structure": "a calculated one, made by putting other elements into a structure from the Materials Project or the Crystallography Open Database and relaxing it with the learned potential PET-OMat"}, "ground_state": {"method": "r²SCAN+rVV10", "program": "dft", "energy_above_hull_meV_per_atom": 14, "magnetic_order": "none"}, "notes_on_the_results": {"notes": ["Every transition is moved up by 0.45 eV, which makes the least direct gap 1.02 eV, as in HSE06. That is also its band gap.", "The transition across r²SCAN+rVV10's least direct gap, at Γ, is allowed: its Kane energy 2|p|²/m is 2.1 eV, as a mean over polarisations.", "Some polarisation reaches 1 per μm at 1.06 eV, and at 1.41 eV all of them do, a spread of 0.35 eV.", "Up to 8 eV, the mean ε₂, smoothed, has a peak of 12 at 5.3 eV.", "Light of 589 nm lies above the direct gap, so the index there is the real part of a complex one, which we haven't tested and which can change fast with the wavelength. The mean index rises by 0.2577 from 656 to 486 nm, for an Abbe number of 8.9, which doesn't count, since the crystal absorbs at or near those wavelengths.", "Sunlight (AM1.5G) offers 47.1 mA/cm² above the band gap of 1.02 eV, of which a film 500 nm thick on a mirror, with no reflection at its front, absorbs 39.6. With only the radiative loss of a perfect absorber with that gap, a film's efficiency would be 26.5%.", "Spin–orbit coupling, which is left out, narrows the least direct gap by 0.16 eV, and may move the onsets by as much. The absorption at 589 nm could then be much stronger."]}, "run_times": {"this_property": ["HSE06 single point with band energies (6 atoms, 72 k-points, bands at 1 k-point): 64 s on 16 vCPUs (AMD EPYC).", "HSE06 single point (6 atoms, 72 k-points): 34 s on 16 vCPUs (AMD EPYC).", "r²SCAN+rVV10 single point with independent-particle optics, 2 runs (6 atoms, 200 k-points): 30 s (1 k-point for the optics, 11 empty bands) and 4.5 min (34 empty bands) on 4 vCPUs (AMD EPYC).", "Together these used 46 vCPU-minutes."]}}